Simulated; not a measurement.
{"formula": "Ti2O", "space_group": "P-3m1", "property": "Raman spectrum", "method": {"name": "harmonic modes at Γ, from force constants by perturbation theory in r²SCAN", "program": "The DFT code, with our own scripts for the modes and their symmetries", "known_error": "In our tests on 8 metals, half of 23 measured Raman lines were met within 2.1%, but three were 13 to 15% off."}, "notes": ["The lines' areas aren't calculated.", "The k-points can move a metal's low modes far: in our tests a denser mesh raised one by half in one metal, and made a large imaginary one real in another.", "The remaining notes are on the crystal's structure and ground state.", "A real form can lie above another if it is made at high pressure or temperature. DFT can also misrank two forms, as r²SCAN puts rutile above anatase, and hcp Co above bcc."], "caution": "Some of these results are doubtful; see the notes after them.", "structure": {"cell": {"a": 2.952, "c": 4.813}, "sites": [["Ti", "2d", "1/3", "2/3", 0.2688], ["O", "1a", 0, 0, 0]], "relaxed_in": "r²SCAN", "starting_structure": "a calculated one from the Materials Project"}, "values": {"lines_allowed_by_symmetry": 2, "strongest_line_cm-1": null, "strongest_line_percent_of_area": null, "strongest_line_efficiency_1e-9_per_cm_per_sr": null, "total_efficiency_1e-9_per_cm_per_sr": null, "lines": [{"frequency_cm-1": 173, "symmetry": "Eg", "kinetic_energy_and_motion": "Ti 100%"}, {"frequency_cm-1": 320, "symmetry": "A1g", "kinetic_energy_and_motion": "Ti 100%"}], "optical_modes_by_where_symmetry_allows_them": {"Raman": "A1g + Eg", "infrared": "A2u + Eu"}}, "ground_state": {"method": "r²SCAN", "program": "dft", "energy_above_hull_meV_per_atom": 6, "magnetic_order": "none"}, "notes_on_the_results": {"notes": ["In r²SCAN the crystal has no gap, so any laser would be in resonance.", "A separate calculation of its harmonic spectrum, by frozen waves, found no imaginary mode at its own wavevectors.", "The remaining notes are on the crystal's structure and ground state.", "The crystal lies 6 meV per atom above another structure of this formula, one built by analogy with a form of Ti₆O₂N, in space group Pnnm."]}, "run_times": {"this_property": ["r²SCAN DFPT Γ-point phonons with their ground state (3 atoms, 6,776 k-points): 81 s on 16 vCPUs (AMD EPYC)."]}}